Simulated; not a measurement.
{"formula": "SrRh2Bi2", "space_group": "P2_1/m", "property": "orbital make-up of the electronic states", "method": {"name": "r²SCAN, with Löwdin's projections of the states", "program": "our DFT code", "known_error": "In our tests on 61 crystals, our DFT code and VASP agreed within 0.05 eV on a centre and 1 point on a share nine times in ten, but another choice of orbitals often changes a share by 10 to 60% of itself, and typically moves a centre by 0.1 eV, or by 0.3 for an early metal's d and 0.7 for a metal's p."}, "notes": ["Our DFT code projects the states on free atoms' orbitals, made orthogonal by Löwdin's method, and our own script averages over energy, so counts and shares are approximate.", "A shell's centre is the mean energy of the middle 80% of its filled states, over all its element's atoms, and its marks are the means around their 10% and 90% points. Its count includes its share of the bonds, so a formally empty shell has one too.", "Energies are from the Fermi level, and states are counted down to −12 eV, or −17 for Bi 6s and Bi 6p. A shell may have gaps between its marks, so its centre is a mean and needn't be a level. Weight in a distant band can pull a mark far out, and the centre too.", "Densities of states are of both spins, and are converged to about 5%, except beside narrow peaks and in dips. Those at the Fermi level are averaged over about 0.1 eV, so beside a steep edge they take in its tail.", "The rest of the states lies in shells that aren't named, such as most elements' outer s, or in no orbital, as between the atoms. Most metals' empty p shells aren't projected on, so their neighbours' counts and shares take in part of that weight.", "The empty d shell of Sr is projected on for the shares, and not for the counts.", "The d shell of Sr is wide enough to take in part of the neighbours' states, so its weight at the Fermi level can be too high.", "These states are calculated without spin–orbit coupling, which would split Bi 6p."], "caution": "The crystal's structure or ground state is in some doubt; see the notes after the results.", "structure": {"cell": {"a": 4.863, "b": 4.756, "c": 10.468, "beta": 92.34}, "sites": [["Sr", "2e", 0.2378, 0.25, 0.2436], ["Rh", "2e", 0.2644, 0.25, 0.6254], ["Rh", "2e", 0.8109, 0.25, 0.004], ["Bi", "2e", 0.2899, 0.25, 0.8824], ["Bi", "2e", 0.7528, 0.25, 0.5027]], "relaxed_in": "r²SCAN", "starting_structure": "a calculated one from the Alexandria database"}, "values": {"filled_shells": {"Rh 4d": {"electrons_per_atom": 8.6, "centre_eV": -2.12, "lower_mark_eV": -3.9, "upper_mark_eV": -0.8}, "Bi 6s": {"electrons_per_atom": 1.7, "centre_eV": -11.4, "lower_mark_eV": -12.3, "upper_mark_eV": -7.2}, "Bi 6p": {"electrons_per_atom": 3.5, "centre_eV": -3.34, "lower_mark_eV": -5.0, "upper_mark_eV": -0.7}}, "states_at_the_fermi_level_per_eV_per_atom": 0.58, "mean_states_per_eV_per_atom_in_ranges_from_the_fermi_level": {"−1.5 to 0 eV": 0.82, "−0.3 to 0 eV": 0.66, "0 to 0.3 eV": 0.53, "0 to 1.5 eV": 0.47}, "shares_at_the_fermi_level_percent": {"Rh 4d": 49, "Bi 6p": 30, "Sr 4d": 12, "Bi 6s": 3, "the rest": 6}, "states_at_the_fermi_level_per_eV_per_atom_of_its_element": {"Sr 4d": 0.34, "Rh 4d": 0.71, "Bi 6s": 0.049, "Bi 6p": 0.43}}, "ground_state": {"method": "r²SCAN", "program": "our DFT code", "energy_above_hull_meV_per_atom": 11, "magnetic_order": "none"}, "notes_on_the_results": {"notes": ["Within 1.5 eV of the Fermi level the density of states, per eV and atom and averaged over about 0.1 eV, is highest (1.67) at the lower end of that range. Within 1.5 eV of the Fermi level it is lowest (0.33) at +1.45 eV.", "The remaining notes are on the crystal's structure and ground state.", "Learned potentials relaxed some other structures of this formula and put them higher, and DFT didn't calculate them, so one may still be lower."]}, "run_times": {"this_property": ["Our DFT code, r²SCAN single point with density of states, 2 runs (10 atoms, 224 k-points, 1,372-point k-mesh for the density of states): 48 to 55 s each on 16 vCPUs (AMD EPYC).", "Of these, the runs added for the analysis of the shells (methods run: r²SCAN) used 15 vCPU-minutes.", "Of these, the runs added for the analysis of the Fermi level (methods run: r²SCAN) used 13 vCPU-minutes.", "A calculation may also rest on runs that weren't added for it."]}}